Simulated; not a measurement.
{"material": "amorphous Co₉₀B₁₀", "nominal_atomic_percent": {"B": 10.0, "Co": 90.0}, "how_its_cells_were_made": "The learned potential PET-OMat-S 1.0 cooled 4 melts of about 100 atoms (starting temperature 2600 to 2700 K) at 70 to 76 K/ps, with its pressure corrected to DFT's, to 45% of their starting temperature, and then to 300 K in a few ps. VASP, in r²SCAN at one k-point, with collinear spin from a ferromagnetic start, then relaxed each glass's atoms and volume at 0 K. So fast a quench leaves more disorder than a real glass has, and the composition may really crystallise or unmix.", "cell": "Number 4 of 4. One cell's values scatter about the glass's.", "atoms_in_the_cell": {"B": 10, "Co": 90}, "structure": {"method": "A learned potential's quench, relaxed in r²SCAN by VASP.", "cubic_cell_side_angstrom": 10.124, "positions_angstrom": {"B": [[10.08, 8.61, 6.41], [5.26, 2.72, 4.28], [4.81, 4.67, 0.43], [8.15, 6.05, 6.87], [6.56, 2.24, 0.07], [7.82, 7.07, 1.84], [0.44, 6.14, 4.54], [8.8, 6.39, 8.63], [5.41, 7.8, 10.11], [7.9, 9.23, 8.74]], "Co": [[7.07, 7.94, 3.76], [2.23, 5.8, 3.47], [4.24, 1.75, 2.72], [3.68, 8.52, 9.11], [8.12, 8.0, 7.21], [9.23, 3.41, 10.08], [0.4, 2.57, 1.86], [0.65, 4.0, 3.72], [2.26, 2.36, 5.96], [6.16, 0.81, 1.32], [9.11, 7.45, 5.05], [4.96, 4.23, 2.52], [4.04, 0.97, 4.9], [6.69, 6.64, 5.58], [9.47, 6.08, 2.9], [8.84, 5.09, 5.12], [6.65, 2.57, 2.7], [3.84, 7.9, 1.65], [9.12, 1.76, 3.86], [8.7, 3.89, 2.5], [1.52, 1.07, 7.71], [8.31, 9.7, 5.29], [8.42, 1.72, 1.35], [0.27, 0.61, 9.82], [4.15, 0.2, 7.2], [9.1, 8.43, 2.85], [2.07, 6.94, 10.06], [1.77, 9.12, 0.58], [7.07, 5.43, 3.22], [9.89, 8.14, 8.95], [9.92, 7.42, 0.93], [8.53, 9.48, 0.69], [1.65, 8.83, 7.84], [0.16, 0.93, 5.76], [3.61, 4.24, 6.73], [9.37, 10.08, 7.61], [5.67, 8.84, 5.53], [3.7, 8.05, 6.69], [5.38, 2.48, 6.42], [2.48, 6.28, 7.7], [6.71, 0.1, 7.18], [9.98, 3.18, 5.81], [4.18, 10.01, 1.01], [0.47, 5.5, 9.25], [7.41, 3.26, 4.72], [2.29, 1.31, 1.31], [3.32, 3.64, 4.32], [5.81, 7.98, 7.88], [3.36, 2.54, 8.19], [8.0, 1.94, 6.57], [2.6, 3.53, 2.04], [2.25, 9.92, 5.71], [3.44, 8.25, 4.28], [6.06, 9.57, 9.53], [6.44, 0.98, 4.79], [1.3, 3.89, 7.71], [7.55, 7.57, 9.83], [4.41, 2.64, 0.5], [0.5, 9.36, 4.25], [5.14, 9.6, 3.3], [5.96, 6.23, 1.17], [3.01, 0.63, 9.35], [1.41, 2.77, 9.82], [5.17, 3.97, 8.64], [7.33, 3.19, 8.58], [5.43, 4.68, 4.85], [0.09, 6.5, 7.03], [6.76, 4.01, 0.77], [5.0, 6.71, 3.38], [1.63, 1.67, 3.78], [6.9, 5.61, 8.75], [1.55, 7.53, 5.49], [4.44, 6.28, 9.35], [5.39, 1.49, 8.76], [3.63, 6.13, 5.27], [9.75, 2.26, 8.08], [9.05, 4.45, 7.68], [5.04, 5.95, 7.12], [8.52, 5.54, 0.61], [7.93, 1.07, 9.22], [0.22, 0.22, 2.13], [7.67, 0.13, 2.97], [2.61, 9.84, 2.94], [6.37, 8.56, 1.63], [3.37, 5.69, 1.47], [1.57, 4.97, 5.72], [6.85, 4.41, 6.68], [1.45, 7.73, 2.56], [0.86, 5.01, 1.34], [2.85, 4.52, 9.56]]}}, "density": {"method": "The volume that VASP's r²SCAN gave after the learned potential's quench.", "known_error": "Against 31 measured amorphous metals it was 3% high on average, and its root-mean-square error in a change was 9%.", "g_per_cm3": 8.66}}